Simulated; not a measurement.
{"title": "HCl breaking the Si–Si dimer bond of (*Si)₂(*SiF)SiF, on Si(100)-(2×1), with one F on each dimer atom", "sort": "cleavage of a dimer bond", "process": "chemical etching, by neutral molecules or atoms in a vacuum, with no ions, light or solvent", "equation": "(*Si)₂(*SiF)SiF + HCl(g) → (*Si)₂SiClF + *SiHF", "notation": "A star marks an atom that is bound to the rest of the solid, a dot a dangling bond, and (g) one molecule or atom in the gas.", "surface": "Si(100)-(2×1), with one F on each dimer atom.", "molecules": ["HCl, hydrogen chloride"], "series": [{"series": "A molecule breaks one of a surface atom's bonds (the proton's relay: none; the surface: Si(100)-(2×1), with one F on each dimer atom; the site: 1; the bond: to *SiF (a dimer bond); the atom's end groups: F; the atom's bonds to the solid: 3)", "what_changes": "the etchant", "here": "HCl"}, {"series": "A molecule breaks one of a surface atom's bonds (the etchant: HCl; the proton's relay: none; the atom's end groups: F; the atom's bonds to the solid: 3; the kind of bond: one to the solid)", "what_changes": "the surface and its site, and where an atom has unlike bonds the one that breaks", "here": "Si(100)-(2×1), with one F on each dimer atom; site 1; (*Si)₂(*SiF)SiF; bond to *SiF (a dimer bond)"}, {"series": "A molecule breaks one of a surface atom's bonds (the etchant: HCl; the proton's relay: none; the surface: Si(100)-(2×1), with one F on each dimer atom; the site: 1; the atom's end groups at first: F; the kind of bond: one to the solid; the earlier steps' gas: F₂)", "what_changes": "the number of earlier steps on that atom", "here": "0, (*Si)₂(*SiF)SiF, bond to *SiF (a dimer bond)"}], "method": {"slab": "The slab was cut from the bulk crystal, with 7 atomic layers and an H-capped back. The lowest 2 layers and their H are held. For this record DFT relaxed all but the 32 held atoms of the slab's 80 (Si₅₆H₁₆F₈), in a periodic cell of 10.87 by 10.87 Å at 90° (1.18 nm²) that is 25 Å high. The cell's sides and the held atoms' places were set beforehand, with our DFT code, another plane-wave PAW code.", "dft": "Plane-wave PAW DFT in VASP 6.6.1, with a cutoff of 500 eV, a 2×2 mesh of k-points shifted from Γ by 0.5 and 0.5 of a step, Gaussian smearing of 0.01 eV and a dipole correction. Each gas is one molecule in a box, at the same cutoff. The PAW datasets are VASP's Cl_h, F_GW_new, H_GW and Si, whose projectors are applied in real space on slabs. Structures were converged on r²SCAN+rVV10's own forces, to 0.03 eV/Å unless a doubt says otherwise, by our optimiser, in which a learned potential only chooses the next point. Each energy is then a single point from a fresh start, with its total moment held at a whole number. Where a closed shell on a slab had orbitals that polarise easily, or a narrow gap, a start with opposed moments was tried too, and a triplet if that won, if the gap was narrow or, in r²SCAN+rVV10, if one atom had filled and empty levels close together. A molecule with a small gap was tried at other total moments. Other methods began from r²SCAN+rVV10's moments, and on a slab kept an open shell's total. The lowest state is given, and that search can miss a lower one. The values in HSE06-D3(BJ), rev-vdW-DF2 and RPBE are such single points on r²SCAN+rVV10's structures, and not those methods' own minima or saddles. RPBE has no dispersion term, so can put a state that dispersion binds, as it does a large adsorbed molecule, far too high. Short launches in RPBE start each run, seed its spins, and print the charges of r²SCAN+rVV10's orbitals, which they then hold still. Their energies and forces, of which VASP can warn, aren't used. HSE06's exact exchange is on VASP's coarser grid (PRECFOCK = Fast), which by an estimate puts about 1% of such cases off by 0.02 to 0.05 eV, or over 10% of a small value.", "search": "Paths were searched with the potential PET-MAD (PET-MAD-S 1.6, learned from r²SCAN without spin), with D3(BJ) added. From 1 choice of reacting atoms it relaxed 97 poses with the bonds half made, tried to climb from 3 of them to saddles, and drove the bonds from 10 other starts, and found 5 paths, repeats included. 3 of the lowest paths were then tried in DFT. The record gives one that runs downhill from the gas if there is one, and otherwise the lowest, preferring those without side reactions. Each saddle has a negative curvature in DFT, and was followed down on both sides. A lower path, or another reaction altogether, may exist. Any barrier between the gas and the path's start wasn't searched for in DFT. Beside those counts, a second search from 23 new starts, with another learned potential, offered DFT one further path. The path that is given came from it. The lowest product was also sought by a second search, from new starts.", "clusters": "A value “on a cluster” is the slab's in HSE06-D3(BJ), plus the named method's less HSE06-D3(BJ)'s on H13ClF2Si9, which is cut from each structure around the reacting atoms, with H on its 12 cut bonds. A gas is its own cluster. Those runs are PySCF's, all-electron and scalar-relativistic (X2C), with density fitting and no counterpoise correction. The functionals are in x2c-TZVPPall with added diffuse functions, and the VV10 and rVV10 terms are evaluated on densities that were converged without them. Whatever the cluster leaves out, such as most of a molecule's binding by dispersion, stays the hybrid's. As a test of the cut, the change from r²SCAN+rVV10 to HSE06-D3(BJ) in the barrier differs by 0.00 eV between cluster and slab, or 0% of that value. In six steps of deposition, ωB97M-V's values on a cluster lay a mean 0.07 eV (6%) from its values on the whole slab in our DFT code, mostly binding more, and 0.19 eV (25%) for one adsorption.", "zero_point_terms": "They are harmonic, from the vibrations of 10 atoms at and around the reacting bonds, with all the others held. DFT's are from central differences of 0.03 Å, which soften the turning of an X–H, so that a free H₂'s or HF's reads up to about 200i cm⁻¹. "}, "known_errors": ["Where 17 saddles from the same search were set against experiments, mostly for small molecules on silicon and metals, r²SCAN+rVV10's energy from the gas was off by 0.38 eV on average (70% of their mean size), and too low in 16. Against seven measured activation energies of eliminations from silanes, halodisilanes and germanes in the gas, r²SCAN+rVV10 with zero-point terms was off by 0.18 eV on average (8%), and missed our mark on the changes between like reactions (0.28 eV off, or about 100% of their mean size). On those molecules ωB97M-V (7%) and CCSD(T) (5%) met our marks. The highest step of one atom's removal didn't predict the measured activation energies of eight whole etches of Si and SiO₂, and missed our mark. Three of those, all by halogens or their atoms, had a stage for which no path to a stable product was found, and the other five were off by 0.8 eV on average (about 80%). These checks, and any counts of repeated searches, are from calculations in our DFT code, another code. The quickest 26 of 28 steps that were searched afresh in both codes had the same sort of outcome, though in one a search found only a part of the path. Their r²SCAN+rVV10 barriers and other energies differed by a mean 0.018 eV (under 2%), and by at most 0.05 eV but for two reaction energies (0.13 and 0.28 eV), whose searches probably found different products. The other 2 weren't compared.", "In a random 44 steps with a whole barrier, a harder search from another seed moved that by a mean 0.04 eV (3%), and lowered no highest saddle by over 0.05 eV, but in two it found only a barrier 0.3 or 0.5 eV (5 or 48%) higher. Of eight with a partial or stray path, it lowered one by 1.05 eV (75% of those barriers' mean). Of 11 with no barrier, it gave a saddle in one. ", "Energies are electronic ones, extrapolated to no smearing, with no zero-point, thermal or entropy terms and no spin–orbit coupling. They hold for this slab and coverage, and the slab's size wasn't varied for this case."], "reacting_bonds": {"mechanism_searched": "The reacting Si atom gains Cl, and the Si atom from which it parts gains H.", "site_and_mechanism": "directly", "bonds_to_form": ["Si49–Cl81", "Si52–H82"], "bonds_to_break": ["Cl81–H82", "Si49–Si52"]}, "outcome": "One saddle was found on the path.", "values": [{"quantity": "barrier", "definition": "The energy of the saddle less that of the path's start.", "eV": {"r²SCAN+rVV10": 1.33, "HSE06-D3(BJ)": 1.5, "rev-vdW-DF2": 1.25, "RPBE": 1.53, "ωB97M-V on a cluster": 1.63}, "agreement": "The slab's 3 methods with dispersion span 0.25 eV, or 19% of r²SCAN+rVV10's value.", "zero_point_term_to_add_eV": {"r²SCAN+rVV10": -0.05}}, {"quantity": "saddle's energy from the gas", "definition": "The energy of the saddle less that of the reactants apart. It's negative where the saddle lies below the gas's level.", "eV": {"r²SCAN+rVV10": 1.1, "HSE06-D3(BJ)": 1.31, "rev-vdW-DF2": 1.06, "RPBE": 1.69, "ωB97M-V on a cluster": 1.45}, "agreement": "The slab's 3 methods with dispersion agree on the sign, and span 0.25 eV, or 23% of r²SCAN+rVV10's value. RPBE, without dispersion, has the same sign as r²SCAN+rVV10.", "zero_point_term_to_add_eV": {"r²SCAN+rVV10": -0.02}}, {"quantity": "reverse barrier", "definition": "The energy of the saddle less that of the path's end.", "eV": {"r²SCAN+rVV10": 2.34, "HSE06-D3(BJ)": 2.4, "rev-vdW-DF2": 2.12, "RPBE": 2.06, "ωB97M-V on a cluster": 2.66}, "agreement": "The slab's 3 methods with dispersion span 0.28 eV, or 12% of r²SCAN+rVV10's value.", "zero_point_term_to_add_eV": {"r²SCAN+rVV10": -0.09}}, {"quantity": "largest rise", "definition": "Each method's own largest rise from one state to a later one, between the reactants and the products, among the states that it calculated. In r²SCAN+rVV10 it's from the path's start to the saddle.", "eV": {"r²SCAN+rVV10": 1.33, "HSE06-D3(BJ)": 1.5, "rev-vdW-DF2": 1.25, "RPBE": 1.69, "ωB97M-V on a cluster": 1.63}, "agreement": "The slab's 3 methods with dispersion span 0.25 eV, or 19% of r²SCAN+rVV10's value.", "zero_point_term_to_add_eV": {"r²SCAN+rVV10": -0.05}}, {"quantity": "adsorption energy", "definition": "The energy of the path's start less that of the reactants apart. It's negative where the gas binds, before it reacts. Only places near the reacting sites were searched.", "eV": {"r²SCAN+rVV10": -0.23, "HSE06-D3(BJ)": -0.19, "rev-vdW-DF2": -0.19, "RPBE": 0.16, "ωB97M-V on a cluster": -0.19}, "agreement": "The slab's 3 methods with dispersion agree on the sign, and span 0.04 eV, or 17% of r²SCAN+rVV10's value. RPBE, without dispersion, has the opposite sign to r²SCAN+rVV10.", "zero_point_term_to_add_eV": {"r²SCAN+rVV10": 0.04}}, {"quantity": "reaction energy", "definition": "The energy of the path's end less that of the reactants apart. It's negative where the step releases energy. The product is the minimum in which this path ends, and may not be the lowest.", "eV": {"r²SCAN+rVV10": -1.24, "HSE06-D3(BJ)": -1.09, "rev-vdW-DF2": -1.07, "RPBE": -0.37, "ωB97M-V on a cluster": -1.21}, "agreement": "The slab's 3 methods with dispersion agree on the sign, and span 0.17 eV, or 14% of r²SCAN+rVV10's value. RPBE, without dispersion, has the same sign as r²SCAN+rVV10.", "zero_point_term_to_add_eV": {"r²SCAN+rVV10": 0.07}}], "rate_constants": {"about": "log₁₀ of rates in s⁻¹ over one saddle at one site, by harmonic transition-state theory. Each takes its method's energies, and r²SCAN+rVV10's quantum vibrations of the atoms that the zero-point terms cover, with those under 50 cm⁻¹ raised to that. The spread is that of the methods with dispersion. It isn't the whole error, since tunnelling, other paths, anharmonic motion and the other atoms' entropy are left out. None is given where a barrier is too low for the theory, or from a molecule that the method binds by under 3kT. They haven't been checked against measurements, and aren't rates of growth or etching.", "tables": [{"of": "From the gas over the saddle. It's for a free site and an ideal gas at 1 Torr, and holds while adsorbed molecules mostly desorb again. None is given where they would mostly fill the site.", "rates": [{"celsius": 25, "log10_per_second": {"r²SCAN+rVV10": -15.7, "HSE06-D3(BJ)": -19.2, "rev-vdW-DF2": -14.9, "RPBE": -25.6, "ωB97M-V on a cluster": -21.5}, "spread_in_decades": 6.6}, {"celsius": 250, "log10_per_second": {"r²SCAN+rVV10": -7.8, "HSE06-D3(BJ)": -9.8, "rev-vdW-DF2": -7.3, "RPBE": -13.4, "ωB97M-V on a cluster": -11.1}, "spread_in_decades": 3.8}, {"celsius": 600, "log10_per_second": {"r²SCAN+rVV10": -3.4, "HSE06-D3(BJ)": -4.7, "rev-vdW-DF2": -3.2, "RPBE": -6.8, "ωB97M-V on a cluster": -5.4}, "spread_in_decades": 2.2}]}, {"of": "From the path's start over the saddle. The molecule can desorb instead, so this doesn't rank gases by how readily they react.", "rates": [{"celsius": 25, "log10_per_second": {"r²SCAN+rVV10": -9.9, "HSE06-D3(BJ)": -12.7, "rev-vdW-DF2": -8.4, "RPBE": null, "ωB97M-V on a cluster": -15.0}, "spread_in_decades": 6.6}, {"celsius": 250, "log10_per_second": {"r²SCAN+rVV10": -0.7, "HSE06-D3(BJ)": -2.3, "rev-vdW-DF2": 0.1, "RPBE": null, "ωB97M-V on a cluster": -3.6}, "spread_in_decades": 3.7}]}, {"of": "Backwards from the path's end over the saddle.", "rates": [{"celsius": 25, "log10_per_second": {"r²SCAN+rVV10": -25.5, "HSE06-D3(BJ)": -26.6, "rev-vdW-DF2": -21.9, "RPBE": -20.8, "ωB97M-V on a cluster": -31.0}, "spread_in_decades": 9.1}, {"celsius": 250, "log10_per_second": {"r²SCAN+rVV10": -9.0, "HSE06-D3(BJ)": -9.6, "rev-vdW-DF2": -6.9, "RPBE": -6.3, "ωB97M-V on a cluster": -12.1}, "spread_in_decades": 5.2}, {"celsius": 600, "log10_per_second": {"r²SCAN+rVV10": -0.2, "HSE06-D3(BJ)": -0.5, "rev-vdW-DF2": 1.1, "RPBE": 1.4, "ωB97M-V on a cluster": -2.0}, "spread_in_decades": 3.1}]}]}, "notes": ["A separate search over sites and conformers found no product of this equation alone that lies more than 0.05 eV below this path's."], "states": {"about": "All of these are r²SCAN+rVV10's, unless a key names another method. An atom's number is its place in the cell, and a bonded neighbour is any atom within about 1.3 times the sum of the covalent radii, which at a saddle can be a mere contact. Energies count from the surface before the step, with any arriving gas far away. An imaginary wavenumber is from DFT's curvature along a direction that the optimiser's model gave, so its size is roughly a lower limit. Stiff vibrations are the harmonic ones above 1300 cm⁻¹, of the atoms around the reacting bonds alone. A slab's gap and edges are those of the whole thin slab at its k-points, surface states and underside included, so they aren't the material's own. Those points omit Γ, so they can overstate even the slab's gap, and serve only to compare states. Where a molecule has no bound empty level, its LUMO is a state of its box. The dipole is the whole cell's, and is positive where its positive end is on top. Bader's charges are left out where their basins were doubtful, and on a slab with covalent bonds between like atoms, where their signs can mislead. Hirshfeld's are on another scale, and are usually several times smaller. ", "in_order": [{"state": "the surface before the step", "is": "a minimum", "lengths_Å": {"Si49–Si52": 2.42}, "bonded_neighbours_Å": {"Si49": "F73 1.60, Si41 2.35, Si48 2.35, Si52 2.42", "Si52": "F76 1.60, Si44 2.35, Si43 2.35, Si49 2.42"}, "hirshfeld_charges_e": {"Si49": 0.19, "Si52": 0.19}, "gap_eV": {"r²SCAN+rVV10": 1.43, "HSE06-D3(BJ)": 1.88}, "band_edges_from_the_vacuum_eV": {"r²SCAN+rVV10": {"highest_filled": -6.77, "lowest_empty": -5.34}, "HSE06-D3(BJ)": {"highest_filled": -7.12, "lowest_empty": -5.24}}, "dipole_e_Å": -1.02}, {"state": "the arriving gas", "is": "a molecule of HCl", "lengths_Å": {"Cl81–H82": 1.28}, "stiff_vibrations_per_cm": [2979], "bonded_neighbours_Å": {"Cl81": "H82 1.28", "H82": "Cl81 1.28"}, "hirshfeld_charges_e": {"Cl81": -0.11, "H82": 0.11}, "homo_lumo_gap_eV": {"r²SCAN+rVV10": 7.79, "HSE06-D3(BJ)": 8.3}}, {"state": "the path's start", "is": "a minimum", "energy_eV": -0.23, "lengths_Å": {"Si49–Cl81": 3.82, "Si52–H82": 4.02, "Cl81–H82": 1.28, "Si49–Si52": 2.43}, "stiff_vibrations_per_cm": [2937], "bonded_neighbours_Å": {"Si49": "F73 1.61, Si48 2.35, Si41 2.36, Si52 2.43", "Si52": "F76 1.60, Si43 2.35, Si44 2.36, Si49 2.43", "Cl81": "H82 1.28", "H82": "Cl81 1.28"}, "hirshfeld_charges_e": {"Si49": 0.18, "Si52": 0.19, "Cl81": -0.05, "H82": 0.11}, "gap_eV": {"r²SCAN+rVV10": 1.43, "HSE06-D3(BJ)": 1.89}, "dipole_e_Å": -0.89}, {"state": "the saddle", "is": "a saddle", "energy_eV": 1.1, "lengths_Å": {"Si49–Cl81": 3.1, "Si52–H82": 1.74, "Cl81–H82": 1.79, "Si49–Si52": 2.91}, "angles_deg": {"H82–Cl81–Si49": 28, "Si52–Si49–Cl81": 62, "Cl81–H82–Si52": 123, "Si49–Si52–H82": 33}, "imaginary_wavenumber_per_cm": 690, "stiff_vibrations_per_cm": [1476], "bonded_neighbours_Å": {"Si49": "F73 1.59, H82 1.74, Si48 2.34, Si41 2.35, Si52 2.91", "Si52": "F76 1.59, H82 1.74, Si43 2.34, Si44 2.35, Si49 2.91", "Cl81": "none", "H82": "Si49 1.74, Si52 1.74"}, "hirshfeld_charges_e": {"Si49": 0.25, "Si52": 0.25, "Cl81": -0.14, "H82": -0.04}, "gap_eV": {"r²SCAN+rVV10": 1.51, "HSE06-D3(BJ)": 1.96}, "dipole_e_Å": -1.2}, {"state": "the path's end", "is": "a minimum", "energy_eV": -1.24, "lengths_Å": {"Si49–Cl81": 2.04, "Si52–H82": 1.47, "Cl81–H82": 2.63, "Si49–Si52": 4.25}, "stiff_vibrations_per_cm": [2284], "bonded_neighbours_Å": {"Si49": "F73 1.61, Cl81 2.04, Si48 2.35, Si41 2.35", "Si52": "H82 1.47, F76 1.62, Si43 2.35, Si44 2.35", "Cl81": "Si49 2.04", "H82": "Si52 1.47"}, "hirshfeld_charges_e": {"Si49": 0.26, "Si52": 0.25, "Cl81": -0.04, "H82": -0.07}, "gap_eV": {"r²SCAN+rVV10": 1.47, "HSE06-D3(BJ)": 1.93}, "dipole_e_Å": -0.84}]}, "structures": {"about": "Positions in Å of the reacting groups and the atoms that hold them, with the vacuum along +z. The minima and saddles are r²SCAN+rVV10's. The slab is periodic in its plane, so two bonded atoms may be printed a cell apart.", "the path's start": "Si41 4.14 6.73 13.75; Si43 4.01 1.41 13.70; Si44 6.74 4.14 13.76; Si48 1.41 4.02 13.71; Si49 3.21 4.92 14.93; Si52 4.93 3.19 14.94; F73 2.74 5.31 16.43; F76 5.31 2.67 16.40; Cl81 5.55 5.44 17.91; H82 4.30 5.66 18.05", "the saddle": "Si41 4.16 6.78 13.78; Si43 3.97 1.39 13.67; Si44 6.78 4.16 13.77; Si48 1.39 3.97 13.67; Si49 3.03 5.08 14.93; Si52 5.08 3.02 14.92; F73 2.35 5.48 16.31; F76 5.50 2.34 16.30; Cl81 5.41 5.40 16.88; H82 4.47 4.46 15.67", "the path's end": "Si41 4.14 6.78 13.71; Si43 4.02 1.39 13.72; Si44 6.77 4.13 13.72; Si48 1.37 4.01 13.71; Si49 2.58 5.58 14.98; Si52 5.58 2.57 15.03; F73 1.47 6.68 15.37; F76 6.70 1.46 15.40; Cl81 3.25 4.90 16.78; H82 5.09 3.07 16.32"}, "run_times": ["search for the step's paths with the learned potential PET-MAD and D3(BJ) (82 atoms): 2,286 s on 16 vCPUs (AMD EPYC).", "starts for a second search with the learned potential PET-MAD and D3(BJ) (82 atoms): 219 s on 8 vCPUs (AMD EPYC).", "searches for saddles and their ends with a learned potential, and not DFT (82 atoms): 54 s on one shared H100.", "single points on a second search's paths with the learned potential PET-MAD and D3(BJ) (82 atoms): 24 s on 4 vCPUs (AMD EPYC).", "search for the lowest product with the learned potential PET-MAD and D3(BJ) (82 atoms): 179 s on 16 vCPUs (Intel Xeon).", "first guesses at the step's saddles with the learned potential PET-MAD and D3(BJ) (82 atoms): 185 s on 16 vCPUs (AMD EPYC).", "relaxations with a learned potential, and not DFT (82 atoms): 25 s on one shared H100.", "checks of the proposed structures with the learned potential PET-MAD and D3(BJ) (82 atoms): 24 s on 8 vCPUs (AMD EPYC).", "single points of a molecule or a capped cluster in HSE06-D3(BJ), ωB97M-V, r²SCAN+rVV10, in a triple-zeta basis, in PySCF, 4 runs (23 to 25 atoms): 304 to 849 s each on 16 vCPUs (AMD EPYC).", "single points of a molecule or a capped cluster in HSE06-D3(BJ), ωB97M-V, r²SCAN+rVV10, in a triple-zeta basis, in PySCF (2 atoms): 6 s on 8 vCPUs (AMD EPYC)."]}